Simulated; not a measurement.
{"formula": "CaBi2O4", "space_group": "C2/m", "property": "point defect", "of": {"defect": "La on Ca's site"}, "method": {"name": "HSE06 supercell at one k-point, with the atoms held where r²SCAN left them after a search in PBEsol, and corrected for its size", "program": "VASP 6.6.1, with our DFT code for the band gap and the permittivities, and pydefect 0.10.1 for the correction"}, "notes": ["Charges from +1 to −1 were calculated, in a supercell of 56 atoms whose images lie 9.7 Å apart. There, at one mean-value k-point, away from Γ, VASP relaxed eleven defect structures with PBEsol, and then, with r²SCAN, the best at each charge that the defect held. A relaxation stops, often at its first step in the second functional, once it is predicted to gain under 4 meV more in the first or 8 meV in the second, and that gain is counted. One that runs out of steps may have up to 50 meV left. The size correction (after Kumagai and Oba) uses a static permittivity of 7 to 43 by axis.", "Only the nearest neighbours are listed, so longer bonds may be left out.", "A shallow level's depth isn't the hybrid's own, since the model takes its mass and permittivity from the study in r²SCAN. In such a compound of Bi, HSE06's gap may be too wide as well as too narrow, and the levels' depths err with it."], "caution": "Some of these results are doubtful; see the notes after them.", "structure": {"cell": {"a": 11.241, "b": 3.519, "c": 6.653, "beta": 112.82}, "sites": [["Ca", "2a", 0, 0, 0], ["Bi", "4i", 0.2131, 0, 0.7294], ["O", "4i", 0.1831, 0, 0.3236], ["O", "4i", 0.368, 0, 0.0434]], "relaxed_in": "r²SCAN", "starting_structure": "a calculated one from the Alexandria database"}, "values": {"host_band_gap_eV": 2.91, "stable_charges": [1, 0], "transition_levels": [{"charges": "+1/0", "above_valence_band_eV": 2.9, "below_conduction_band_eV": 0.02, "kind": "shallow donor"}]}, "ground_state": {"method": "r²SCAN", "program": "our DFT code", "energy_above_hull_meV_per_atom": 27, "magnetic_order": "none"}, "notes_on_the_results": {"notes": ["VASP then ran HSE06 on two of the defect's structures and on the perfect cell, with the atoms held. Those are the states that were stable in r²SCAN or might become so, with any other spin that lay lowest in PBEsol but that neither of the two could hold, and the hybrid hasn't tested any other charge. The valence-band top is the perfect cell's highest level, moved by r²SCAN's step from its k-point to the true top, and the gap of 2.9 eV is HSE06's by our DFT code. These values leave out spin–orbit coupling, which narrows the ground state's gap by 0.07 eV.", "As the Fermi level rises through the gap, the defect's charge goes from +1 to 0. (+1/0) is shallow: no deeper state of its electron was found, and a hydrogen-like model with a calculated band mass of 0.5 free-electron masses binds it by roughly 0.016 eV. No negative state was found to be stable in the gap.", "Counting from the valence-band top, the study from r²SCAN's energies, in the same gap, has (+1/0) shallow, about 0.016 eV from the conduction-band bottom by a hydrogen-like model.", "At a charge of +1, it has 6 O at 2.39 to 2.43 Å, where Ca had 6 O at 2.33 to 2.39 Å.", "In HSE06 some of the charge is in a band at a charge of 0, so that state is left out.", "Where La has a partly filled d or f shell, its levels are less sure, since its structures and spins come from semilocal functionals, and a hybrid too can misplace such a shell. At a charge of −1 the extra electrons spread widely from each of the search's usual starting structures that settled in PBEsol, whose conduction band lies too low. So four distorted starting structures were relaxed again at a k-point where that band lies 0.56 eV higher. The lowest structure that kept those electrons localised was relaxed in r²SCAN at the usual k-point, and kept them there too.", "These further numbers aren't settled. A state at a charge of 0 isn't counted, since some of the charge is in a band. If it is counted, then by HSE06's own states, at +1 and 0, (+1/0) lies 0.28 eV inside the conduction band. The energy of so spread an electron depends on the cell. At its one k-point, the perfect crystal's lowest empty level lies 0.51 eV above the conduction-band bottom, and the electron gains up to 0.13 eV by exchange with itself.", "The remaining notes are on the crystal's structure and ground state.", "The crystal lies 27 meV per atom above another structure of this formula, one from the Materials Project in space group C2/c.", "Without spin–orbit coupling, a wide gap in r²SCAN of an oxide of Bi is typically within about 10% of the measured edge of absorption."], "on_the_method": {"known_error": "Twenty donors' levels were 0.13 eV from measured ones on average, but the eight deeper than 0.1 eV were 0.3 off and the worst 1.2."}}, "run_times": {"this_property": ["Our DFT code, r²SCAN single point (7 atoms, 80 k-points): 6 s on 4 vCPUs (AMD EPYC).", "Our DFT code, HSE06 single point with band energies (7 atoms, 80 k-points, bands at 2 k-points): 36 s on 16 vCPUs (AMD EPYC).", "Our DFT code, r²SCAN single point with band energies (7 atoms, 225 k-points, bands at 4 k-points): 9 s on 4 vCPUs (AMD EPYC).", "Our DFT code, r²SCAN DFPT Γ-point phonons, permittivity and Born charges with their ground state (7 atoms, 120 k-points, further k-points of its own for the field's response): 20 s on 16 vCPUs (AMD EPYC).", "pydefect, finite-size charge corrections, 12 runs: 2 to 3 s each on 4 vCPUs (AMD EPYC), summing to 26 s.", "Its runs, timed or not, include those on the perfect crystal, and the semilocal search for the defect's structures."]}}